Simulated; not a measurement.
{"formula": "Ac3O4At", "space_group": "P4/mmm", "property": "relaxed structure and formation energy", "method": {"name": "r²SCAN", "program": "our DFT code", "known_error": "On oxides and halides in our tests, it missed measured formation enthalpies by 0.07 eV per atom and volumes by 1% on average."}, "notes": ["A learned potential took the relaxation's first steps, and DFT finished it. No distortion of lower symmetry was looked for, except any that an order of spins or orbitals brings, so the crystal may be unstable against one.", "The values with spin–orbit coupling rest on a further run, with no atom moved. All the others leave it out. In our tests on six compounds, our DFT code and VASP differed by 0.01 eV per atom on average in the coupling's effect on the formation energy.", "The hull is built from a list of measured and predicted phases of these elements, in the same method. Most of those were relaxed by a learned potential and then loosely by DFT, which in a few left the potential's cell as it was.", "A label such as Ac1 counts that element's sites, in the structure's order.", "Our list of phases has no other structure of this formula, so none was compared.", "Nearly all the compounds of At from which the hull is built are copies of like elements' compounds, so a missing competing phase is likelier than usual.", "Spin–orbit coupling, left out unless a result names it, is strong in At. In our r²SCAN tests it raised four astatides' formation energies by 0.2 eV per At atom, lowered KAtF₄'s by as much, and narrowed the astatides' gaps by up to 0.9 eV.", "The gap in r²SCAN is typically 20 to 30% too narrow, by our tests.", "With spin–orbit coupling a gap in r²SCAN is usually too narrow, so it needn't be nearer the real one than the gap without."], "values": {"formation_energy_eV_per_atom": -3.363, "energy_above_hull_meV_per_atom": 0, "band_gap_eV": 2.94, "gap_is_direct": false, "least_direct_gap_eV": 3.15, "density_g_per_cm3": 8.36, "volume_Å3_per_atom": 23.71, "magnetic_order": "none", "formation_energy_with_spin_orbit_eV_per_atom": -3.334, "band_gap_with_spin_orbit_eV": 2.61, "least_direct_gap_with_spin_orbit_eV": 2.69, "dimensions_of_bonding": 3, "is_polar": false, "nearest_neighbours_Å": {"Ac–O": 2.39, "Ac–At": 3.96}, "neighbours": {"Ac1": "8 O at 2.64 Å [AcO₈ cube]", "Ac2": "4 O at 2.39 Å and 4 At at 3.96 Å [AcO₄At₄ square antiprism]", "O": "4 Ac (2 at 2.39 and 2 at 2.64 Å)", "At": "8 Ac at 3.96 Å"}, "shortest_distances_of_other_pairs_Å": {"Ac–Ac": 4.0}, "lowest_mixture_of_other_formulas": [{"formula": "Ac2O3", "space_group": "P-3m1", "share_of_atoms": 0.625, "formation_energy_eV_per_atom": -3.6, "structure_is_from": "the Materials Project"}, {"formula": "AcOAt", "space_group": "P4/nmm", "share_of_atoms": 0.375, "formation_energy_eV_per_atom": -2.944, "structure_is_by_analogy": true}], "energy_above_that_mixture_meV_per_atom": -10}, "structure": {"cell": {"a": 4.289, "c": 10.311}, "sites": [["Ac", "1a", 0, 0, 0], ["Ac", "2h", 0.5, 0.5, 0.2523], ["O", "4i", 0, 0.5, 0.1491], ["At", "1b", 0, 0, 0.5]], "relaxed_in": "r²SCAN", "before_relaxation": {"source": "a guess, made by putting other elements into another crystal's structure, with its cell estimated from like compounds, by learned potentials and a fit to DFT's volumes", "space_group": "P4/mmm", "cell": {"a": 4.284, "c": 10.153}, "sites": [["Ac", "1a", 0, 0, 0], ["Ac", "2h", 0.5, 0.5, 0.2559], ["O", "4i", 0, 0.5, 0.1499], ["At", "1b", 0, 0, 0.5]]}}, "notes_on_the_results": {"notes": ["Through its 8 O, Ac1 shares edges with 12 Ac. Through its 4 O, Ac2 shares edges with 4 Ac, and corners with 4 Ac (Ac–O–Ac 127°). That count leaves out At.", "The formation energy is relative to fcc Ac, O₂ molecules and solid At₂ (a calculated form, as the solid has never been made).", "The relaxed crystal is itself among the listed phases, one built by analogy with a form of Ac₃O₄I.", "Astatine and actinium have no stable isotopes, so this crystal is radioactive.", "No moments survive from a start with parallel spins.", "The band gap is indirect, from a point near k = (0.31, 0.31, 0.25) to Γ. The least direct gap lies at Γ. Here k is in the reciprocal axes of the conventional cell."]}, "run_times": {"relaxation_and_ground_state": ["The learned potential PET-MAD, first guess at the structure, which DFT may not use (8 atoms): 12 s on 4 vCPUs (Intel Xeon).", "Our DFT code, r²SCAN single point, 3 runs (8 atoms): from 8 s (32 k-points) to 16 s (64 k-points, spin-polarised) on 4 vCPUs (Intel Xeon), summing to 33 s.", "Our DFT code, r²SCAN relaxation (8 atoms, 64 k-points, 12 steps): 2.2 min on 4 vCPUs (Intel Xeon).", "Our DFT code, r²SCAN single point with band energies, 2 runs (8 atoms, 64 k-points): 8 s (bands at 23 k-points) and 22 s (bands at 41 k-points) on 4 vCPUs (Intel Xeon).", "Our DFT code, r²SCAN+SOC single point with band energies (8 atoms, 32 k-points, bands at 10 k-points): 49 s on 4 vCPUs (Intel Xeon).", "Our DFT code, r²SCAN+SOC single point with band energies (8 atoms, 32 k-points, with a search for the band edges over many further k-points): 99 s on 16 vCPUs (Intel Xeon).", "Together these used 43 vCPU-minutes."]}}